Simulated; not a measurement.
{"formula": "Ba2AsN2", "space_group": "C2/m", "property": "band gap", "method": {"name": "HSE06, without phonons or spin–orbit coupling", "program": "dft", "known_error": "We have no test on such magnets, and in our tests on 44 magnetic insulators of 3d metals HSE06 missed the measured gap by 0.7 eV on average."}, "notes": ["Whether the gap is direct is judged in the zone of the magnetic cell, which is twice as large as the crystal's primitive cell and folds its bands.", "The remaining notes are on the crystal's structure and ground state.", "r²SCAN+rVV10 can choose the wrong magnetic order, or give one to a crystal that really has none."], "caution": "The crystal's structure or ground state is in some doubt; see the notes after the results.", "values": {"band_gap_eV": 1.21, "gap_type": "indirect", "least_direct_gap_eV": 1.26, "sizes_of_the_largest_moments_within_atomic_spheres_μB": {"N": 0.14}}, "structure": {"cell": {"a": 7.978, "b": 4.958, "c": 7.324, "beta": 110.43}, "sites": [["Ba", "4i", 0.2639, 0, 0.7508], ["As", "2a", 0, 0, 0], ["N", "4h", 0, 0.3815, 0.5]], "relaxed_in": "r²SCAN+rVV10", "starting_structure": "a calculated one from the Alexandria database"}, "ground_state": {"method": "r²SCAN+rVV10", "program": "dft", "energy_above_hull_meV_per_atom": 85, "band_gap_eV": 0.31, "magnetic_order": "antiferromagnetic"}, "notes_on_the_results": {"notes": ["The remaining notes are on the crystal's structure and ground state.", "The crystal's relaxation moved far from the starting structure.", "The crystal's relaxation began in space group C2/c with 10 atoms in the primitive cell, and ended within 0.03 Å of the higher symmetry of space group C2/m."]}, "run_times": {"this_property": ["HSE06 single point with band energies (10 atoms, 40 k-points, bands at 9 k-points, spin-polarised): 50 s on 16 vCPUs (AMD EPYC)."]}}